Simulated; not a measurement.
{"conductor": "NbAs (TaAs type)", "space_group": "I4_1md (109)", "shape": "a free-standing (001) film whose faces are the two unlike sides of one cut, with the upper ending in Nb", "atoms_in_the_bare_cut's_repeat": "Nb6As6", "cover_on_the_upper_face": "F", "nominal_thickness_nm_at_r²SCAN's_lattice": 1.77, "series": ["The (001) films of NbAs (TaAs type) whose faces are the two unlike sides of one cut, with the upper ending in Nb, with F on the upper face", "Covers on the 1.77 nm (001) film of NbAs (TaAs type) whose faces are the two unlike sides of one cut, with the upper ending in Nb"], "about": "The ballistic conductance counts the channels that are open along the current, with the atoms at rest. It's the most that this perfect periodic structure could pass, with ideal contacts, and isn't a resistivity: a real line conducts far less once it's longer than a mean free path, and roughness can scatter its surface's states most.", "method": "Plane-wave PAW DFT in VASP, in r²SCAN, PBEsol, RPBE and PBEsol+SOC, at 450 eV, with the datasets F, As and Nb_pv, about 13 Å of vacuum and no dipole correction. The structure is r²SCAN's, and in PBEsol and RPBE it's scaled evenly to that method's own bulk volume, without being relaxed again. PBEsol+SOC adds spin–orbit coupling to PBEsol's converged potential, without further self-consistency. The self-consistent run, which gives the work function, has a Gaussian smearing of 0.06 eV, and k-points that span 60 Å or more. In its fixed potential we took the bands and their slopes at 829 k-points in r²SCAN, on a mesh that is 2 times as fine near the Fermi level. Our own script then continued each level linearly across its cell of that mesh, found the chemical potential at 300 K, and averaged the number of open channels over the electrons' energies. The bulk's values are calculated likewise, along the same direction, with our tests' finer mesh and shorter step, which may still leave them a few per cent too high. The nominal thickness is that of a layer that holds the conductor's atoms at the bulk's mean volume for an atom. The adsorption energy is over the bare film and half of a molecule of F2, at 0 K and with no zero-point energy, so a negative one binds. 1 fΩ m² is 10⁻¹⁵ Ω m², and one quantum is 77.5 µS.", "structure_found_by": "It's a flat cut through the crystal. It keeps r²SCAN's bulk lattice along its plane, in the shortest repeat. PBEsol relaxed all its atoms, both as cut and from a shaken start with no symmetry. The shaken one ended no lower, to within 5 meV, so r²SCAN then relaxed the other. Longer repeats and other packings weren't searched, so it needn't be the lowest form, and a real film might reconstruct or break up. One F atom in each repeat was then set on the upper face at 6 places in turn, and the whole film was shaken and relaxed in PBEsol. Those ended up to 0.18 eV apart, and r²SCAN relaxed the lowest, in any symmetry that it nearly had and that cost it no energy. It did the same for the next that was over 0.02 eV higher, and this is the lower of the two. Other coverages, other orders and starts beneath the face weren't tried. The cover has one atom in each repeat of the bare film, or 8.3 per nm². It's perfectly ordered, so it changes the bands but scatters nothing. Its atoms lie 3.5 Å apart, in rows that are 3.5 Å apart and run at 0° to [010] and 90° to [100]. r²SCAN's relaxation has 0.1 eV of smearing, and k-points that span 40 Å or more. With those it also tried a start with parallel moments and one with mixed signs. No moment of 0.1 μB stayed that lowers the cell by 3 meV, so the final runs start with no spin. The bare film, with which it's compared, is magnetic.", "tests": "Our sums gave free electrons' exact conductance within 1% in one, two and three dimensions, but they can miscount at a node or a small gap, usually upwards, unless the mesh there is very fine. Several metals' bulk conductances are within about 1% of those that a second code, our DFT code, gave by another method, and CoSi's and CuAl2's within 3%. A finer mesh moved most tested bulks' by at most about 1%. In seven films, of Cu, Ru, Mo, NiAl, MoP, CoSi and NbAs, a cutoff of 600 eV, 5 Å more vacuum, denser k-points or a finer mesh for the bands moved r²SCAN's conductance by at most 1.1%, its excess energy by 0.4% and its work function by 0.03 eV (0.7%). ", "lab_check": "The conductance hasn't been checked against measurements. The work functions missed our check, on 24 clean faces of ten elements, in films of 1.5 nm or more, against Derry, Kern and Worth's recommended values (as arXiv:1902.07811 quotes them). On average r²SCAN's were 0.28 eV (5.9%) off, PBEsol's 0.20 eV (4.2%) and RPBE's 0.41 eV (8.7%), mostly too low, where our mark was 5%. Their changes between faces were 38 to 43% off, against a mark of 35%, though about 89% had the right sign.", "doubts": ["Some of these results are doubtful; see the notes after them."], "results": {"r²SCAN": {"ballistic_conductance_along": {"[010]": {"in_quanta_of_2e2_over_h_per_nm_of_width": 4.1, "per_area_of_the_cross_section_per_fOhm_m2": 0.18, "the_bulk's_per_fOhm_m2": 0.0468, "over_the_bulk's": 3.84, "over_the_bare_film's": 0.783, "quanta_with_the_chemical_potential_shifted_by_eV": {"-0.2": 6.3, "-0.1": 5.3, "+0.1": 3.57, "+0.2": 3.07}, "conductivity_over_the_bulk's_if_all_states_had_one_lifetime": 2.53}, "[100]": {"in_quanta_of_2e2_over_h_per_nm_of_width": 7.67, "per_area_of_the_cross_section_per_fOhm_m2": 0.336, "the_bulk's_per_fOhm_m2": 0.0468, "over_the_bulk's": 7.18, "over_the_bare_film's": 1.5, "quanta_with_the_chemical_potential_shifted_by_eV": {"-0.2": 10.5, "-0.1": 9.56, "+0.1": 5.9, "+0.2": 4.59}, "conductivity_over_the_bulk's_if_all_states_had_one_lifetime": 6.17}}, "density_of_states_at_the_chemical_potential_per_eV_and_atom_of_the_conductor": 0.325, "the_bulk's_density_of_states": 0.0445, "mean_of_the_two_faces'_work_functions_eV": 5.52, "adsorption_energy_eV_per_atom": -4.64}, "PBEsol": {"lengths_scaled_by": 0.9915, "ballistic_conductance_along": {"[010]": {"in_quanta_of_2e2_over_h_per_nm_of_width": 4.56, "per_area_of_the_cross_section_per_fOhm_m2": 0.202, "the_bulk's_per_fOhm_m2": 0.0501, "over_the_bulk's": 4.03, "over_the_bare_film's": 0.613, "quanta_with_the_chemical_potential_shifted_by_eV": {"-0.2": 6.87, "-0.1": 6.0, "+0.1": 4.08, "+0.2": 3.63}, "conductivity_over_the_bulk's_if_all_states_had_one_lifetime": 2.63}, "[100]": {"in_quanta_of_2e2_over_h_per_nm_of_width": 8.14, "per_area_of_the_cross_section_per_fOhm_m2": 0.36, "the_bulk's_per_fOhm_m2": 0.0501, "over_the_bulk's": 7.18, "over_the_bare_film's": 1.06, "quanta_with_the_chemical_potential_shifted_by_eV": {"-0.2": 10.9, "-0.1": 10.0, "+0.1": 5.71, "+0.2": 4.42}, "conductivity_over_the_bulk's_if_all_states_had_one_lifetime": 5.74}}, "density_of_states_at_the_chemical_potential_per_eV_and_atom_of_the_conductor": 0.368, "the_bulk's_density_of_states": 0.0483, "mean_of_the_two_faces'_work_functions_eV": 5.38, "adsorption_energy_eV_per_atom": -4.55}, "RPBE": {"lengths_scaled_by": 1.0074, "ballistic_conductance_along": {"[010]": {"in_quanta_of_2e2_over_h_per_nm_of_width": 4.22, "per_area_of_the_cross_section_per_fOhm_m2": 0.184, "the_bulk's_per_fOhm_m2": 0.0495, "over_the_bulk's": 3.71, "over_the_bare_film's": 0.681, "quanta_with_the_chemical_potential_shifted_by_eV": {"-0.2": 6.66, "-0.1": 5.52, "+0.1": 3.78, "+0.2": 3.35}, "conductivity_over_the_bulk's_if_all_states_had_one_lifetime": 2.46}, "[100]": {"in_quanta_of_2e2_over_h_per_nm_of_width": 7.67, "per_area_of_the_cross_section_per_fOhm_m2": 0.334, "the_bulk's_per_fOhm_m2": 0.0495, "over_the_bulk's": 6.74, "over_the_bare_film's": 1.29, "quanta_with_the_chemical_potential_shifted_by_eV": {"-0.2": 10.7, "-0.1": 9.8, "+0.1": 5.53, "+0.2": 4.51}, "conductivity_over_the_bulk's_if_all_states_had_one_lifetime": 5.57}}, "density_of_states_at_the_chemical_potential_per_eV_and_atom_of_the_conductor": 0.372, "the_bulk's_density_of_states": 0.0529, "mean_of_the_two_faces'_work_functions_eV": 5.27, "adsorption_energy_eV_per_atom": -4.22}, "PBEsol+SOC": {"lengths_scaled_by": 0.9915, "ballistic_conductance_along": {"[010]": {"in_quanta_of_2e2_over_h_per_nm_of_width": 4.51, "per_area_of_the_cross_section_per_fOhm_m2": 0.199, "the_bulk's_per_fOhm_m2": 0.0419, "over_the_bulk's": 4.75, "quanta_with_the_chemical_potential_shifted_by_eV": {"-0.2": 6.82, "-0.1": 5.8, "+0.1": 3.93, "+0.2": 3.56}, "conductivity_over_the_bulk's_if_all_states_had_one_lifetime": 3.32}, "[100]": {"in_quanta_of_2e2_over_h_per_nm_of_width": 7.98, "per_area_of_the_cross_section_per_fOhm_m2": 0.353, "the_bulk's_per_fOhm_m2": 0.0419, "over_the_bulk's": 8.41, "quanta_with_the_chemical_potential_shifted_by_eV": {"-0.2": 10.9, "-0.1": 9.8, "+0.1": 5.63, "+0.2": 4.37}, "conductivity_over_the_bulk's_if_all_states_had_one_lifetime": 7.37}}, "density_of_states_at_the_chemical_potential_per_eV_and_atom_of_the_conductor": 0.369, "the_bulk's_density_of_states": 0.0473}}, "agreement_on_the_conductance_per_area": {"[010]": {"range_across_methods_as_percent_of_their_mean": 11, "it_is": "above the bulk's in every method"}, "[100]": {"range_across_methods_as_percent_of_their_mean": 8, "it_is": "above the bulk's in every method"}}, "inside_the_film": {"about": "In r²SCAN. The shares of the conductance along [010] weigh each state by its projections on the atoms' spheres, which favour d orbitals.", "layers": 12, "spacings_of_the_top_layers_in_the_bulk_and_here_A": [[0.968, 1.011], [1.978, 1.952], [0.968, 0.985]], "the_cover": {"atoms_per_nm2": 8.3, "height_over_the_conductor's_highest_atom_A": 1.41, "bonds_within_1.25_times_its_shortest_A": {"Nb": [2.24, 2.24]}, "percent_of_the_conductance": 1.2}, "percent_of_the_conductance_by_layer_from_the_top": [["Nb", 18.2], ["As", 1.4], ["Nb", 13.3], ["As", 1.3], ["Nb", 8.3], ["As", 1.5], ["Nb", 9.4], ["As", 1.7], ["Nb", 10.4], ["As", 2.6], ["Nb", 16.2], ["As", 14.5]]}, "structure_in_r²SCAN": {"repeat_A": [[3.4692, 0.0, 0.0], [0.0, 3.4692, 0.0]], "currents'_directions": {"[010]": [1.0, 0.0, 0.0], "[100]": [0.0, -1.0, 0.0]}, "atoms_A": [["As", 1.736, 0.039, 7.369], ["Nb", 0.001, 1.774, 8.368], ["As", 1.736, 1.774, 10.349], ["Nb", 0.001, 0.039, 11.339], ["As", 0.001, 1.774, 13.314], ["Nb", 1.736, 0.039, 14.291], ["As", 0.001, 0.039, 16.267], ["Nb", 1.736, 1.774, 17.239], ["As", 1.736, 0.039, 19.217], ["Nb", 0.001, 1.774, 20.202], ["As", 1.736, 1.774, 22.154], ["Nb", 0.001, 0.039, 23.164], ["F", 1.736, 0.039, 24.579]]}, "notes_on_the_results": {"doubts": ["Of the bare film. It has moments in r²SCAN, unlike the bulk in these runs. r²SCAN tends to overestimate a metal's moments, so they may be too large or spurious."]}, "run_times": ["r²SCAN relaxation of a bulk crystal, in VASP, 2 runs (4 atoms): 49 to 277 s each on 16 vCPUs (AMD EPYC).", "r²SCAN bands of a bulk crystal, in VASP (4 atoms): 8,225 s on 32 vCPUs (AMD EPYC).", "PBEsol relaxation of a bulk crystal, in VASP, 2 runs (4 atoms): 22 to 97 s each on 16 vCPUs (AMD EPYC, Intel Xeon).", "PBEsol bands of a bulk crystal, in VASP (4 atoms): 2,937 s on 32 vCPUs (AMD EPYC).", "RPBE relaxation of a bulk crystal, in VASP, 2 runs (4 atoms): 27 to 112 s each on 16 vCPUs (AMD EPYC, Intel Xeon).", "RPBE bands of a bulk crystal, in VASP (4 atoms): 5,113 s on 32 vCPUs (AMD EPYC).", "PBEsol bands with spin–orbit coupling of a bulk crystal, in VASP (4 atoms): 16,429 s on 32 vCPUs (AMD EPYC).", "PBEsol relaxation of a film, in VASP, 10 runs (12 to 13 atoms): 126 to 3,417 s each on 16 vCPUs (AMD EPYC, Intel Xeon).", "r²SCAN relaxation of a film, in VASP, 4 runs (12 to 13 atoms): 588 to 2,502 s each on 16 vCPUs (AMD EPYC).", "r²SCAN single point of a film, in VASP, 8 runs (12 to 13 atoms): 834 to 3,992 s each on 16 vCPUs (AMD EPYC, Intel Xeon).", "r²SCAN bands of a film, in VASP, 2 runs (12 to 13 atoms): 7,390 to 10,586 s each on 16 vCPUs (AMD EPYC, Intel Xeon).", "r²SCAN single point of a bulk crystal, in VASP (4 atoms): 92 s on 16 vCPUs (AMD EPYC).", "PBEsol bands of a film, in VASP, 2 runs (12 to 13 atoms): 2,597 to 3,198 s each on 16 vCPUs (AMD EPYC, Intel Xeon).", "PBEsol single point of a film, in VASP, 2 runs (12 atoms): 513 to 754 s each on 16 vCPUs (Intel Xeon).", "PBEsol single point of a bulk crystal, in VASP (4 atoms): 50 s on 16 vCPUs (AMD EPYC).", "RPBE bands of a film, in VASP, 2 runs (12 to 13 atoms): 2,755 to 3,848 s each on 16 vCPUs (Intel Xeon).", "RPBE single point of a film, in VASP, 2 runs (12 atoms): 423 to 622 s each on 16 vCPUs (AMD EPYC, Intel Xeon).", "RPBE single point of a bulk crystal, in VASP (4 atoms): 41 s on 16 vCPUs (AMD EPYC).", "r²SCAN relaxation of a film, in VASP, which ended unfinished (13 atoms): 7,405 s on 16 vCPUs (AMD EPYC).", "r²SCAN relaxation of a molecule, in VASP, 2 runs (2 atoms): 22 to 31 s each on 16 vCPUs (AMD EPYC).", "r²SCAN single point of a molecule, in VASP (2 atoms): 42 s on 16 vCPUs (AMD EPYC).", "PBEsol relaxation of a molecule, in VASP, 2 runs (2 atoms): 6 to 47 s each on 16 vCPUs (AMD EPYC).", "PBEsol single point of a molecule, in VASP (2 atoms): 12 s on 16 vCPUs (AMD EPYC).", "RPBE relaxation of a molecule, in VASP, 2 runs (2 atoms): 8 to 17 s each on 16 vCPUs (AMD EPYC).", "RPBE single point of a molecule, in VASP (2 atoms): 12 s on 16 vCPUs (AMD EPYC).", "PBEsol bands with spin–orbit coupling of a film, in VASP (13 atoms): 15,633 s on 16 vCPUs (AMD EPYC)."]}